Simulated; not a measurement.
{"formula": "Li2Ac3Tl4", "space_group": "C2/m", "property": "plasma frequency and Fermi velocity", "method": {"name": "r²SCAN", "program": "The DFT code and BoltzTraP2 26.3.1", "known_error": "In our tests on 28 metals, its plasma frequencies missed the measured ones by 13% in the median and were mostly too high, most of all in the magnets Fe and FeSn, at 1.7 and 2.6 times the measured."}, "notes": ["BoltzTraP2 interpolated the bands from 608 irreducible k-points. The sums over the Fermi surface are at 300 K, without spin–orbit coupling. The plasma frequency is Drude's, unscreened. All electrons are taken to have one mean free path λ, which isn't calculated. Correlations that make electrons heavier are left out.", "These are the figures of the magnetic order that is given, and can change much with that order."], "caution": "The crystal's structure or ground state is in some doubt; see the notes after the results.", "values": {"plasma_frequency_eV": 2.44, "rms_fermi_velocity_1e5_m_per_s": 3.95, "resistivity_times_mean_free_path_1e-16_ohm_m2": 35.8, "lowest_plasma_frequency_eV": 2.21, "highest_plasma_frequency_eV": 2.75, "resistivity_times_mean_free_path_along_best_axis_1e-16_ohm_m2": 29.5, "resistivity_times_mean_free_path_along_worst_axis_1e-16_ohm_m2": 43.8, "spin_polarisation_of_current_percent": 9}, "structure": {"cell": {"a": 11.885, "b": 5.091, "c": 9.84, "beta": 113.24}, "sites": [["Li", "4i", 0.3916, 0, 0.72], ["Ac", "2a", 0, 0, 0], ["Ac", "4i", 0.3354, 0, 0.3428], ["Tl", "4i", 0.0487, 0, 0.371], ["Tl", "4i", 0.2644, 0, 0.914]], "relaxed_in": "r²SCAN", "starting_structure": "a calculated one from the Open Quantum Materials Database"}, "ground_state": {"method": "r²SCAN", "program": "dft", "energy_above_hull_meV_per_atom": 7, "magnetic_order": "ferromagnetic", "kind_of_order_is_decided_in_this_method": false}, "notes_on_the_results": {"notes": ["The plasma frequency is 2.75 eV at 4° from [10−1], 2.32 at 15° from [101] and 2.21 along b, with a root mean square of 2.44.", "The resistivity times λ is 29.5 × 10⁻¹⁶ Ω m² at 10° from a, 37.0 at 10° from the normal to the ab plane and 43.8 along b, with a harmonic mean of 35.8.", "The mean plasma frequency is 1.80 eV for the majority spin and 1.64 eV for the minority spin, which add in squares. In these sums the two spins have 0.30 and 0.14 states per eV and atom, with root-mean-square velocities of 3.52 and 4.77 × 10⁵ m/s. With one relaxation time, the current's spin polarisation is 9%, in favour of the majority spin.", "The remaining notes are on the crystal's structure and ground state.", "The magnetic order is undecided, since the lowest states are too close to rank with confidence. DFT often gives a metal weak moments that the real one lacks, so this one's may not be real."]}, "run_times": {"this_property": ["r²SCAN single point with band energies, 5 runs (9 atoms, 375 k-points, spin-polarised): from 89 s (bands at 82 k-points) to 2.8 min (bands at 320 k-points) on 16 vCPUs (Intel Xeon), summing to 11 min.", "BoltzTraP2, band interpolation and Boltzmann transport, 3 runs (9 atoms): from 5 s (11 bands, 82 irreducible k-points) to 6 s (12 bands, 608 irreducible k-points) on 4 vCPUs (AMD EPYC), summing to 17 s.", "Together these used 2.8 vCPU-hours."]}}